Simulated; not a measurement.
{"formula": "ZrCoBi", "space_group": "F-43m", "property": "quasiparticle band gap", "method": {"name": "G₀W₀ from r²SCAN, without phonons or spin–orbit coupling, but for the values that name the coupling", "program": "dft", "known_error": "In our tests on nine simple compounds of Tl, Pb or Bi, G₀W₀ from r²SCAN was 0.3 eV too wide on average with spin–orbit coupling."}, "notes": ["If the gap lies between d levels of Co, it is among the least sure in GW, and can change by over 0.5 eV with the functional that GW starts from.", "For the gap with spin–orbit coupling, each band edge is moved as the coupling moves it in r²SCAN.", "The DFT code gives the quasiparticle levels, and our own scripts extrapolate them in plane waves and k-points and interpolate them onto a denser mesh of k-points."], "values": {"band_gap_eV": 1.11, "gap_type": "indirect", "valence_top_at": "L", "conduction_bottom_at": "X", "least_direct_gap_eV": 1.71, "least_direct_gap_at": "X", "numerical_error_eV": 0.09, "quasiparticle_weight_at_valence_top": 0.68, "quasiparticle_weight_at_conduction_bottom": 0.7, "gap_between_the_same_states_in_r²SCAN_eV": 1.14, "gap_between_the_same_states_with_bare_exchange_eV": 5.9, "band_gap_with_spin_orbit_eV": 1.08, "least_direct_gap_with_spin_orbit_eV": 1.63}, "structure": {"cell": {"a": 6.184}, "sites": [["Zr", "4a", 0, 0, 0], ["Co", "4c", 0.25, 0.25, 0.25], ["Bi", "4b", 0.5, 0.5, 0.5]], "relaxed_in": "r²SCAN", "starting_structure": "a calculated one from the Materials Project"}, "ground_state": {"method": "r²SCAN", "program": "dft", "energy_above_hull_meV_per_atom": 0, "band_gap_eV": 1.14, "band_gap_with_spin_orbit_eV": 1.11, "magnetic_order": "none"}, "notes_on_the_results": {"notes": ["On 343 k-points, with the screening and the empty bands cut off at 100 eV, G₀W₀'s gap is an unconverged 1.21 eV. Extrapolating the mesh, from 128 and 343 points, changes that by 0.00 eV. Extrapolating the basis, by runs with harder PAW files and cutoffs of up to 600 eV on a coarser mesh, changes it by −0.10 eV. The numerical error is about ±0.09 eV, mostly from carrying the basis's effect from the coarser mesh to the edge states.", " That shortfall comes from our incomplete basis and not from GW, since with the DFT code's basis correction, which these runs lack, it gives 1.0 eV. From HSE06 it gives 1.4 eV without that correction and 1.9 with it."]}, "run_times": {"this_property": ["G₀W₀@r²SCAN quasiparticle energies with their ground state, 6 runs (3 atoms): from 6 s (2×2×2 k-mesh, 156 bands, 100 eV screening cutoff) to 61 s (2×2×2 k-mesh, 1,999 bands, 600 eV screening cutoff) on 4 vCPUs (Intel Xeon), summing to 2.5 min.", "r²SCAN single point with band energies, 2 runs (3 atoms, 6×6×6 k-mesh): 3 s (bands at 19 k-points) and 4 s (bands at 1 k-point) on 4 vCPUs (Intel Xeon).", "r²SCAN+SOC single point with band energies (3 atoms, 6×6×6 k-mesh, with a search for the band edges over many further k-points): 6 s on 4 vCPUs (Intel Xeon 6975P-C).", "Together these used 11 vCPU-minutes."]}}